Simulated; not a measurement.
{"formula": "Ni2RhPt", "space_group": "I-4m2", "property": "magnetic moments under pressure", "method": {"name": "r²SCAN, from cells of slightly less and more volume with the shape and atoms relaxed, at 0 K", "program": "dft", "known_error": "In our tests of r²SCAN on three strongly magnetic metals, the net moment's fall with pressure was within 12% of the measured one in two of them, but three times too small in YFe₂, and in 29 crystals whose d ln m/d ln V was 1 or more, another meta-GGA found no magnetic order in half, and typically differed by a factor of two in the rest."}, "notes": ["The values leave out spin–orbit coupling.", "The remaining notes are on the crystal's structure and ground state.", "The magnetic orders were compared without spin–orbit coupling, which is strong on Rh, and can change which is lowest.", "r²SCAN can give a metal moments that are too large, or that the real one lacks, and can choose the wrong order."], "structure": {"cell": {"a": 3.678, "c": 7.558}, "sites": [["Ni", "2a", 0, 0, 0], ["Ni", "2c", 0, 0.5, 0.25], ["Rh", "2b", 0, 0, 0.5], ["Pt", "2d", 0, 0.5, 0.75]], "relaxed_in": "r²SCAN", "starting_structure": "a calculated one from the Alexandria database"}, "values": {"log_moment_slope_with_log_volume": 0.69, "hydrostatic_bulk_modulus_GPa": 235}, "ground_state": {"method": "r²SCAN", "program": "dft", "energy_above_hull_meV_per_atom": 20, "magnetic_order": "ferromagnetic"}, "notes_on_the_results": {"notes": ["With 2% less and more volume (steps of 0.02 in ln V), and the shape and atoms relaxed, in the same magnetic order, the pressure changes by +4.95 and −4.45 GPa, which is a bulk modulus of 235 GPa. Each 1% of volume changes a by 0.35% and c by 0.29%.", "The integral of the spin density's size, which is 0.89 μB per atom, changes by −1.34% when squeezed and by +1.41% when stretched, so d ln m/d ln V is 0.69. The net moment changes by −0.030 and +0.033 μB per formula unit."]}, "run_times": {"this_property": ["r²SCAN relaxation in a fixed cell, 5 runs (4 atoms, 3,888 k-points, spin-polarised, 1 step): 20 to 26 s each on 16 vCPUs (Intel Xeon), summing to 2.0 min."]}}